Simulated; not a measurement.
{"title": "Electromigration barriers: the Al vacancy on Al(110)", "crystal": {"formula": "Al", "structure": "fcc", "space group": "Fm-3m (225)", "r²SCAN conventional cell's edges in Å, and its angles": [3.995, 3.995, 3.995, 90.0, 90.0, 90.0]}, "face": "An ideal cut, bare and relaxed, with no search for a reconstruction.", "method": "Plane-wave PAW DFT, in a periodic slab of 84 atoms, 8.4 Å thick, with its lowest layers held, about 15 Å of vacuum and a dipole correction, at the perfect crystal's lattice at 0 K, with no spin–orbit coupling or zero-point energy. The learned potential PET-MAD proposed the starting structures, and gives none of the values. Structures and vibrations are r²SCAN's, without spin, with 0.25 eV of Gaussian smearing and k-points about 0.20 Å⁻¹ apart. Energies are single points on an interpolated mesh that is twice as fine, extrapolated from 0.15 eV of smearing to none, each with a search for lower electronic and magnetic states at 0.39 Å⁻¹. PBEsol and RPBE take those structures, scaled to their own volumes of the crystal. The smooth cutoff's middle is 360 eV in r²SCAN and 360 eV in the others.", "lab_check": "This method missed its lab check. The main method differed from 11 measured barriers of a metal's own adatom, on faces of Al, Cu, Ir, Rh and W, by 22% on average (9 too high), and gave no value for 1 more. Our limit for passing is 20%. Vacancies, formation energies and compounds' faces are unchecked.", "our_tests": "In r²SCAN, on pure metals, larger slabs moved 47 defects' easiest barriers on average by 5% of their mean size (0.29 eV at most, and 8 by over 10%), their formation energies by 10% (0.22 eV, and 22), and 39 activation energies by 4% (0.28 eV, and 7). Denser k-points moved barriers and activation energies by under 1% on average, and δD's prefactor by up to twofold. Compounds' faces weren't tested so. A search can miss a lower form or route. ", "about": "As this defect travels it carries 1 Al atom the other way. A migration barrier is the highest saddle of the lowest route found on which the defect advances without end, over the lowest form that has the same atoms, which needn't lie on that route. How much it carries depends on its number too, so the activation energy adds its formation energy, with atoms taken from or given to the bulk. δD is its number per area in equilibrium, with its vibrations' entropy, times its diffusion coefficient and an atom's volume, on a terrace with no steps or thermal expansion. Neither δD nor the activation energy is given where it forms for under 0.15 eV in this slab, since a face with so cheap a defect wouldn't stay as it was cut. Rates are from classical harmonic transition-state theory, with the forms in equilibrium with each other, and are poor for barriers under about 0.15 eV. All methods use r²SCAN's vibrations of all the free atoms, in which any mode under 0.7 THz counts as that, but for a saddle's unstable one. Diffusion is that of a walk on the listed hops. A hop with no prefactor of its own takes that of r²SCAN's limiting one, and a form with no vibrations of its own takes the entropy of r²SCAN's lowest. The walk's count of parallel paths can be threefold off. The temperatures stand for a working chip, an accelerated test and the hottest step in making its wiring, at zero pressure. The current's force isn't calculated here. Lengths are in Å, volumes in Å³, charges in e and moments in μB. Bader charges are rough, and are left out where the program found their basins unstable.", "search": {"about": "The potential tried hops of near atoms into an empty site, and of two in a chain where one alone fell back. The defect had to stay within about 5 Å across, with at most three further misplaced atoms or empty sites, and no deeper than 1.6 Å. It sought no saddle over 7 eV. r²SCAN screened the likely hops by single points, and refined the lowest routes by climbing-image elastic bands.", "on the potential": {"forms": 4, "elastic bands": 24}, "in r²SCAN": {"single points": 10, "relaxations": 2, "elastic bands": 1}}, "formation energy of its lowest form, eV": {"r²SCAN": 0.07, "PBEsol": 0.1, "RPBE": 0.04, "spread": "0.06 eV, or 83% of their mean size"}, "supercell": [[8.4744, -7.9898, 0.0], [8.4744, 7.9898, 0.0], [0.0, 0.0, 23.0]], "top layers of the clean face, in r²SCAN": {"Al": {"mean Bader charge": 0.02}}, "forms, with energies over each method's lowest": [{"form": 1, "energy, eV": {"r²SCAN": 0.0, "PBEsol": 0.0, "RPBE": 0.0}, "in r²SCAN": {"parts": [{"part": "Al vacancy", "site's depth under the top": 0.0, "neighbours": {"Al": "4 at 2.66, 1 at 2.69, 2 at 2.96"}, "neighbours in the perfect cell": {"Al": "5 at 2.76, 2 at 2.82"}}], "structure": {"elements, in order": "Al83", "positions": [[0.0, 0.0, 6.5], [9.8868, -5.9923, 7.9124], [0.0, 0.0, 9.3248], [2.8248, 0.0, 6.5], [4.2372, 1.9974, 7.9124], [2.8248, 0.0, 9.3248], [5.6496, -3.9949, 6.5], [7.062, -1.9974, 7.9124], [5.6496, -3.9949, 9.3248], [5.6496, 0.0, 6.5], [7.062, 1.9974, 7.9124], [5.6496, 0.0, 9.3248], [5.6496, 3.9949, 6.5], [7.062, 5.9923, 7.9124], [5.6496, 3.9949, 9.3248], [8.4744, -3.9949, 6.5], [9.8868, -1.9974, 7.9124], [8.4744, -3.9949, 9.3248], [8.4744, 0.0, 6.5], [9.8868, 1.9974, 7.9124], [8.4744, 0.0, 9.3248], [8.4744, 3.9949, 6.5], [9.8868, 5.9923, 7.9124], [8.4744, 3.9949, 9.3248], [11.2992, -3.9949, 6.5], [12.7116, -1.9974, 7.9124], [11.2992, -3.9949, 9.3248], [11.2992, 0.0, 6.5], [12.7116, 1.9974, 7.9124], [11.2992, 0.0, 9.3248], [11.2992, 3.9949, 6.5], [4.2372, -1.9974, 7.9124], [11.2992, 3.9949, 9.3248], [14.124, 0.0, 6.5], [7.062, -5.9923, 7.9124], [14.124, 0.0, 9.3248], [9.8839, -6.0031, 10.7552], [-0.0004, 0.0002, 12.2072], [9.8889, -6.0862, 13.6901], [4.2456, 2.0007, 10.7475], [2.846, -0.0002, 12.1445], [4.2702, 2.0032, 13.5968], [2.9552, 0.0004, 14.9133], [7.0675, -2.007, 10.7558], [5.664, -4.0236, 12.1561], [7.0714, -2.0164, 13.632], [5.6483, -4.0232, 14.9155], [7.0676, 2.0068, 10.7555], [5.676, -0.0001, 12.1294], [7.0715, 2.0164, 13.6318], [5.6909, 0.0002, 14.8874], [7.0649, 6.0029, 10.7555], [5.6639, 4.0233, 12.156], [7.0596, 6.0854, 13.6895], [5.6491, 4.0234, 14.9151], [9.8815, -2.0069, 10.7558], [8.4745, -4.0142, 12.154], [9.8773, -2.0165, 13.6315], [8.4742, -4.0388, 14.9112], [9.8814, 2.0068, 10.7554], [8.4743, -0.0001, 12.1405], [9.8773, 2.0164, 13.6312], [8.4748, 0.0, 14.9084], [9.8838, 6.0031, 10.7552], [8.4745, 4.0139, 12.1536], [9.8884, 6.0861, 13.6897], [8.4742, 4.0381, 14.9106], [12.7033, -2.001, 10.7476], [11.2849, -4.0239, 12.1561], [12.6785, -2.0037, 13.5967], [11.2996, -4.0235, 14.9154], [12.7032, 2.0008, 10.7477], [11.2726, 0.0, 12.1298], [12.6782, 2.0039, 13.5969], [11.2584, 0.0002, 14.8877], [4.2455, -2.001, 10.7476], [11.2849, 4.0237, 12.1559], [4.2696, -2.0032, 13.5971], [11.2987, 4.0238, 14.9152], [7.0648, -6.003, 10.7553], [14.1023, -0.0001, 12.1445], [7.0592, -6.0853, 13.6895], [13.9939, 0.0003, 14.9124]]}}}, {"form": 2, "energy, eV": {"r²SCAN": 0.41, "PBEsol": 0.47, "RPBE": 0.43}, "in r²SCAN": {"parts": [{"part": "Al vacancy", "site's depth under the top": 1.3}]}}], "hops, with energies likewise": [{"hop": 1, "from form": 1, "to form": 2, "moves": ["Al goes 2.55 Å, from Al's site to Al's site"], "saddle, eV": {"r²SCAN": 0.54, "PBEsol": 0.53, "RPBE": 0.5}, "r²SCAN Vineyard prefactor from form 1, THz": 24.0}], "directions": {"along [-110]": {"the hops in one period of r²SCAN's route, each in some orientation and sense": [1, 1], "limiting hop": {"r²SCAN": 1, "PBEsol": 1, "RPBE": 1}, "migration barrier, eV": {"r²SCAN": 0.54, "PBEsol": 0.53, "RPBE": 0.5, "spread": "0.05 eV, or 9% of their mean size"}, "rates": {"r²SCAN unstable mode, i THz": 2.4, "r²SCAN Vineyard prefactor from form 1, in the fixed cell, THz": 24.0, "log10 of the passages over one such saddle each way, per second, over the number of defects in the lowest form": {"100 °C": {"r²SCAN": 6.0, "PBEsol": 6.2, "RPBE": 6.7, "spread": 0.7}, "300 °C": {"r²SCAN": 8.6, "PBEsol": 8.7, "RPBE": 9.0, "spread": 0.4}, "400 °C": {"r²SCAN": 9.3, "PBEsol": 9.4, "RPBE": 9.7, "spread": 0.4}}}, "log10 of the defect's own diffusion coefficient at 300 °C, in cm²/s": {"r²SCAN": -6.5, "PBEsol": -6.4, "RPBE": -6.1}, "limiting saddle, in r²SCAN": {"moving atoms": [{"element": "Al", "off the straight line": 0.24, "neighbours": {"Al": "1 at 2.62, 1 at 2.65, 1 at 2.71, 1 at 2.94, 1 at 2.98"}, "Bader charge": -0.02}], "structure": {"elements, in order": "Al83", "positions": [[0.0, 0.0, 6.5], [9.8868, -5.9923, 7.9124], [0.0, 0.0, 9.3248], [2.8248, 0.0, 6.5], [4.2372, 1.9974, 7.9124], [2.8248, 0.0, 9.3248], [5.6496, -3.9949, 6.5], [7.062, -1.9974, 7.9124], [5.6496, -3.9949, 9.3248], [5.6496, 0.0, 6.5], [7.062, 1.9974, 7.9124], [5.6496, 0.0, 9.3248], [5.6496, 3.9949, 6.5], [7.062, 5.9923, 7.9124], [5.6496, 3.9949, 9.3248], [8.4744, -3.9949, 6.5], [9.8868, -1.9974, 7.9124], [8.4744, -3.9949, 9.3248], [8.4744, 0.0, 6.5], [9.8868, 1.9974, 7.9124], [8.4744, 0.0, 9.3248], [8.4744, 3.9949, 6.5], [9.8868, 5.9923, 7.9124], [8.4744, 3.9949, 9.3248], [11.2992, -3.9949, 6.5], [12.7116, -1.9974, 7.9124], [11.2992, -3.9949, 9.3248], [11.2992, 0.0, 6.5], [12.7116, 1.9974, 7.9124], [11.2992, 0.0, 9.3248], [11.2992, 3.9949, 6.5], [4.2372, -1.9974, 7.9124], [11.2992, 3.9949, 9.3248], [14.124, 0.0, 6.5], [7.062, -5.9923, 7.9124], [14.124, 0.0, 9.3248], [9.8913, -5.9971, 10.7398], [-0.0036, 0.0173, 12.1433], [9.0845, -7.1722, 14.6636], [4.2565, 1.9911, 10.7493], [2.8124, 0.052, 12.2039], [4.3097, 2.0045, 13.5731], [3.0907, 0.0359, 14.9587], [7.0686, -2.0115, 10.7673], [5.6349, -3.9937, 12.1351], [7.1247, -2.0755, 13.6783], [5.6538, -4.0334, 14.9176], [7.0752, 2.0026, 10.7617], [5.6899, -0.0173, 12.1531], [7.0986, 2.0171, 13.6402], [5.7805, -0.018, 14.918], [7.0692, 6.0001, 10.758], [5.6902, 4.0283, 12.156], [7.1053, 6.1058, 13.7119], [5.6949, 4.0273, 14.9205], [9.885, -2.0048, 10.7592], [8.4859, -4.0433, 12.1398], [9.9003, -2.0797, 13.658], [8.5518, -4.2901, 14.8594], [9.8817, 2.0071, 10.7607], [8.4802, -0.0112, 12.1527], [9.8888, 2.0152, 13.6411], [8.5228, -0.0179, 14.9104], [9.899, 6.0061, 10.7677], [8.4846, 4.0247, 12.1578], [9.9072, 6.1106, 13.7059], [8.4993, 4.0465, 14.9133], [12.7086, -2.0112, 10.7582], [11.3012, -4.0373, 12.1461], [12.6953, -2.024, 13.637], [11.3347, -4.1297, 14.8751], [12.6927, 1.9968, 10.7524], [11.2775, -0.0128, 12.1422], [12.6659, 2.0025, 13.6056], [11.2889, -0.0153, 14.8961], [4.2392, -1.9767, 10.7667], [11.2868, 4.0267, 12.1569], [4.2792, -2.0014, 13.6259], [11.311, 4.0297, 14.9165], [7.0479, -5.9965, 10.7228], [14.0881, -0.024, 12.1369], [6.969, -6.033, 13.5395], [14.0483, 0.0197, 14.917]]}}}, "across [-110]": {"the hops in one period of r²SCAN's route, each in some orientation and sense": [1, 1], "limiting hop": {"r²SCAN": 1, "PBEsol": 1, "RPBE": 1}, "energies and rates": "the same as along [-110]", "log10 of the defect's own diffusion coefficient at 300 °C, in cm²/s": {"r²SCAN": -6.2, "PBEsol": -6.1, "RPBE": -5.8}}}, "repeated in a wider and thicker slab of 160 sites, with no vibrations": {"formation energy, eV": {"r²SCAN": 0.25, "PBEsol": 0.24, "RPBE": 0.18}, "migration barrier, eV": {"along [-110]": {"r²SCAN": 0.58, "PBEsol": 0.57, "RPBE": 0.53}, "across [-110]": {"r²SCAN": 0.58, "PBEsol": 0.57, "RPBE": 0.53}}}, "for reference, copper's vacancy on (111), calculated alike": {"migration barrier, eV": {"r²SCAN": 0.74, "PBEsol": 0.75, "RPBE": 0.63}, "activation energy, with its formation, eV": {"r²SCAN": 1.61, "PBEsol": 1.68, "RPBE": 1.35}}, "run_times": ["r²SCAN relaxation of the crystal, and its stresses in each functional, in the DFT code (1 atoms): 11 s on 16 vCPUs (AMD EPYC).", "r²SCAN relaxation of the clean face in the DFT code, 2 runs (7 to 10 atoms): 5 s each on 16 vCPUs (AMD EPYC).", "r²SCAN relaxation, 4 runs (84 to 160 atoms): 7 to 13 s each on one H200.", "r²SCAN single point, with a search for lower electronic states, in the DFT code, 7 runs (83 to 160 atoms): 14 to 24 s each on one H200.", "PBEsol single point, with a search for lower electronic states, in the DFT code, 6 runs (83 to 160 atoms): 11 to 13 s each on one H200.", "RPBE single point, with a search for lower electronic states, in the DFT code, 8 runs (83 to 160 atoms): 10 to 14 s each on one H200.", "r²SCAN vibrations in the DFT code, 3 runs (83 to 84 atoms): 11 to 130 s each on one H200.", "search for forms and paths on a learned potential, 2 runs (83 to 159 atoms): 176 to 368 s each on 16 vCPUs (Intel Xeon).", "r²SCAN single points on proposed structures in the DFT code, 4 runs (83 to 159 atoms): 33 to 120 s each on 16 vCPUs (AMD EPYC).", "r²SCAN relaxation, 2 runs (83 atoms): 18 to 21 s each on 16 vCPUs (AMD EPYC).", "r²SCAN climbing-image elastic band in the DFT code, 2 runs (83 to 159 atoms): 13 to 24 s each on one H200.", "PBEsol single point, with a search for lower electronic states, in the DFT code, 2 runs (83 atoms): 12 s each on one H100.", "r²SCAN single point, with a search for lower electronic states, in the DFT code (83 atoms): 12 s on one H100."]}